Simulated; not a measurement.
{"formula": "Rb2ThI4Cl2", "space_group": "C2/m", "property": "electric field gradients and quadrupole couplings", "method": {"name": "r²SCAN+rVV10", "program": "dft", "known_error": "In our tests on 74 crystals, 83 quadrupole couplings of various elements lay typically 10% from the measured ones, and within 25% four times in five, though small ones can be far off."}, "notes": ["The gradients are for atoms at rest. Vzz is the tensor's principal value of largest size. A coupling is the size of eQVzz/h, for the isotope's tabulated quadrupole moment Q (Stone, IAEA, INDC(NDS)-0833, 2021).", "Spin–orbit coupling is left out, which can move the gradients at and beside Th and I. In our tests it moved some heavy elements' by next to nothing, and Bi's in Bi₂Se₃ by over half.", "We haven't compared a gradient at Th with measurement, so the known error doesn't cover it.", "The remaining notes are on the crystal's structure and ground state.", "The gap of a halide in r²SCAN+rVV10 is typically 25 to 35% too narrow, by our tests.", "With spin–orbit coupling a gap in r²SCAN+rVV10 is usually too narrow, so it needn't be nearer the real one than the gap without."], "caution": "Some of these results are doubtful; see the notes after them.", "values": {"sites": {"Rb": {"Vzz_1e21_V_per_m2": -1.44, "asymmetry": 0.55, "isotope": "87Rb", "quadrupole_coupling_size_MHz": 4.64, "highest_NQR_line_MHz": 2.43}, "Th": {"Vzz_1e21_V_per_m2": -30.1, "asymmetry": 0.07, "isotope": "229Th", "quadrupole_coupling_size_MHz": 2266, "highest_NQR_line_MHz": 679}, "I": {"Vzz_1e21_V_per_m2": 10.8, "asymmetry": 0.77, "isotope": "127I", "quadrupole_coupling_size_MHz": 180, "highest_NQR_line_MHz": 49.4}, "Cl": {"Vzz_1e21_V_per_m2": 2.4, "asymmetry": 0.84, "Vzz_axis": "towards a neighbouring Th", "isotope": "35Cl", "quadrupole_coupling_size_MHz": 4.75, "highest_NQR_line_MHz": 2.64}}}, "structure": {"cell": {"a": 13.223, "b": 8.474, "c": 6.537, "beta": 98.54}, "sites": [["Rb", "4i", 0.3425, 0, 0.7091], ["Th", "2a", 0, 0, 0], ["I", "8j", 0.1077, 0.2618, 0.7848], ["Cl", "4i", 0.1537, 0, 0.3069]], "relaxed_in": "r²SCAN+rVV10", "starting_structure": "a calculated one from the Alexandria database"}, "ground_state": {"method": "r²SCAN+rVV10", "program": "dft", "energy_above_hull_meV_per_atom": 24, "magnetic_order": "none"}, "notes_on_the_results": {"notes": ["By Löwdin's projections, Cl's p orbital along the axis of Vzz holds 1.76 electrons, and the two across it 1.85 each on average. These counts move charge from anions to cations, so they compare only between sites with like neighbours, and to about 0.03 electron. In our tests an imbalance of under 0.2 electron followed the gradient poorly.", "Where the asymmetry is near 1, Vzz's sign and axis say little."]}, "run_times": {"this_property": ["r²SCAN+rVV10 single point with electric field gradients (9 atoms, 120 k-points): 14 s on 16 vCPUs (Intel Xeon).", "r²SCAN+rVV10 single point (9 atoms, 120 k-points): 13 s on 16 vCPUs (Intel Xeon).", "Together these used 7.2 vCPU-minutes."]}}